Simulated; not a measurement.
{"formula": "FeOCl", "space_group": "Pmmn", "property": "the band gap as a Kohn–Sham gap plus an explicit derivative discontinuity", "method": {"name": "the GLLB-SC potential, starting from the crystal as relaxed in r²SCAN+U+rVV10 (U = 2.5 eV on Fe)", "program": "GPAW 26.7.0", "run_in": "GLLB-SC", "in_general": "Kuisma and colleagues' potential (2010) models exact exchange, and jumps when an electron is added. It runs self-consistently on the ground state's structure, in any antiferromagnetic order, without spin–orbit coupling. Against measured gaps (Tran and Blaha's list, 2017), at measured cells, ours err by 0.35 eV without bias for 29 common s–p semiconductors. They average 0.8 eV too high for 19 wide-gap insulators, and 0.9 too low for four copper(I) compounds. GPAW gives the levels and the discontinuity, and our own scripts find the band edges. Any check in JDFTx uses pseudopotentials from an atomic solver of our own, since it can't read GPAW's files.", "caveats": ["GLLB-SC is erratic for antiferromagnets. In our tests Fe₂O₃'s gap lay 2.8 eV over the measured one, and those of MnO, Cr₂O₃, CoO and NiO 0.3 to 1.3 under."]}, "notes": ["GLLB-SC is erratic for antiferromagnets. In our tests Fe₂O₃'s gap lay 2.8 eV over the measured one, and those of MnO, Cr₂O₃, CoO and NiO 0.3 to 1.3 under. Where a second program found a gap too, that differed from GPAW's by up to 0.9 eV."], "structure": {"origin_choice": 2, "cell": {"a": 3.297, "b": 3.779, "c": 7.9}, "sites": [["Fe", "2a", 0.25, 0.25, 0.1155], ["O", "2b", 0.25, 0.75, 0.048], ["Cl", "2b", 0.25, 0.75, 0.668]], "relaxed_in": "r²SCAN+U+rVV10 (U = 2.5 eV on Fe)", "starting_structure": "a measured one from the Crystallography Open Database"}, "values": {"band_gap_in_GLLB-SC_in_eV": 4.3, "excess_of_the_least_direct_gap_over_the_band_gap_in_GLLB-SC_in_eV": 0.03}, "notes_on_the_results": {"notes": ["Band gap in GLLB-SC, by GPAW, on the structure and in the magnetic order that r²SCAN+U+rVV10 gave: 4.30 eV, indirect. The least direct gap is 4.33 eV. That is in the zone of the magnetic cell, which is twice as large as the crystal's primitive cell and folds its bands.", "The Kohn–Sham levels lie 3.62 eV apart, and the derivative discontinuity raises the empty ones by 0.68 eV.", "Band gap in r²SCAN+U+rVV10 itself, by our DFT code in the ground state: 2.14 eV, indirect.", "Moments within atomic spheres in GLLB-SC: Fe 4.47 μB (r²SCAN+U+rVV10 has 3.89), O 0.10 μB (r²SCAN+U+rVV10 has 0.18), Cl 0.07 μB (r²SCAN+U+rVV10 has 0.18)."]}, "run_times": {"this_calculation": ["GPAW, GLLB-SC ground state and band-edge search (12 atoms, 63 k-points, spin-polarised): 3.4 min on 16 vCPUs (Intel Xeon)."]}}